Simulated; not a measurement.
{"material": "amorphous SiO₂/largely crystalline HfO₂ with an oxide layer of 75% Mo and 25% Ba", "family": "dipole layers between amorphous silica and largely crystalline hafnia", "design": {"dopant": "Mo", "codopant": "Ba", "share": 25}, "added_cations_1e14_per_cm2": {"Ba": 1.81, "Mo": 5.44}, "method": "Learned potentials made this structure. NEP89 quenched the two films, and PET-MAD relaxed them, and then, with every mass set to 25 u, melted the middle of the stack at 5000 K, held it at 3200 K for 4.5 ps, cooled it to 1400 K in 9 ps and then to 100 K, and relaxed it. r²SCAN at 500 eV (PAW, Γ point, dipole correction) then relaxed it for up to 12 steps, towards 0.12 eV/Å. Atoms tagged 0 stayed where the potentials put them, and those tagged 2 moved as one body. The undoped stacks' and crystalline oxides' values were calculated beforehand in the DFT code, with the same PAW files. A threshold shift is the vacuum step of a blank, which is the same stack with a layer of HfO₂, less this stack's.", "check_against_measurements": "This method missed its check: for six elements, differences between mean shifts were 0.32 V off, where 0.25 was allowed and predicting no change gives 0.44. That supports a large change's direction, and not its size. The other quantities are unchecked. No measured shift was compared for Ba. No measured shift was compared for Mo.", "limits": "There is no silicon channel, gate metal or fixed charge, and the layer was put at the interface by hand. The potentials have no explicit long-range electrostatics. PET-MAD's energies favour large dipoles more than r²SCAN's do, so it probably exaggerates differences between layers. The slab's free faces can set its gap. The melt's height is fixed by an assumed volume for each oxide, which the added thickness mostly repeats.", "note": "This is one small glass. Its step scatters from glass to glass by 0.6 to 1.2 V, depending on the layer, so only the mean of many is a prediction. A state's shares are as the DFT code divides it among the atoms, and another division would give other shares.", "zero_of_the_shifts": "The blank only adds HfO₂ to HfO₂, which should shift nothing, yet its vacuum step lies 0.26 ± 0.05 V from that of the stack with no layer, for an unknown cause. So the zero of these shifts is unsure by about that much, and those from the blank were mostly more negative than the measured ones.", "threshold_shift_of_all_cells_V": {"mean": -0.727, "standard_error": 0.089, "cells": 125, "mean_from_the_stack_with_no_layer": -0.458}, "r2SCAN": {"vacuum_step_hafnia_less_silica_eV": -0.889, "slab_gap_eV": 2.853, "highest_filled_state_shares": {"O": 0.95, "Si": 0.04, "Hf": 0.0, "Ba": 0.01, "Mo": 0.0}, "lowest_empty_state_shares": {"O": 0.4, "Si": 0.01, "Hf": 0.04, "Ba": 0.0, "Mo": 0.55}, "threshold_shift_V": -0.256, "largest_force_left_eV_per_angstrom": 0.078, "dopants": {"Ba": {"effective_coordination_number": 5.37, "oxygen_bond_angstrom": 2.781, "share_of_its_oxygens_on_Si": 0.38, "share_of_its_oxygens_on_Hf": 0.31}, "Mo": {"effective_coordination_number": 3.87, "oxygen_bond_angstrom": 1.781, "share_of_its_oxygens_on_Si": 0.16, "share_of_its_oxygens_on_Hf": 0.44}}, "Si_O_Si_bridges": 45, "oxygens_on_one_Si": 6, "O_O_bonds": 0}, "structure_from_the_learned_potentials": {"cell_angstrom": [10.5, 10.5, 31.0], "elements": "O O O O O O O O O Si O O Si Si O Si Si Si O O O O O O O Si O O O O O Si O O O O O O O O O O Si Si Si O Si O O O Si O O O Si Si O O Si Si Si O Si O Si Si O O Si O Si Si O Hf O O Hf Hf Hf O O Hf Hf O O O O Hf O O O O Hf Hf Hf Hf Hf O O O O Hf Hf O O O Hf O Hf O O O Hf Hf O O Hf O O Hf O Hf O O O Hf Hf O O O O O O Hf O O O O O O O O O O Ba O O Mo O O O O O O O O O Ba O O Mo O O O Mo Mo Mo Mo O O O O", "tags": "0110111011010100010100100010011100100001110011011111110100010000010011112111221212211112112211111122211222221222112122222212122111112212221211111111111111111111111111111111", "positions_angstrom": [[2.528, 2.356, 8.023], [3.097, 8.119, 11.172], [9.773, 9.194, 11.122], [9.384, 2.866, 5.75], [2.327, 2.497, 12.554], [0.494, 4.459, 12.247], [7.775, 2.126, 14.635], [5.701, 1.542, 8.408], [3.998, 2.298, 10.433], [2.77, 7.015, 10.014], [9.777, 0.232, 6.019], [4.212, 6.286, 9.705], [1.121, 2.605, 8.797], [8.888, 3.061, 13.912], [4.651, 5.591, 5.48], [5.046, 5.304, 8.634], [5.757, 1.38, 6.795], [8.994, 10.056, 9.977], [10.267, 6.33, 7.835], [8.376, 2.985, 12.335], [6.161, 8.542, 8.137], [0.676, 4.146, 8.64], [5.227, 9.29, 12.597], [8.3, 8.687, 6.468], [2.06, 7.514, 8.62], [2.782, 2.344, 6.404], [3.078, 0.173, 11.6], [6.246, 7.569, 5.694], [6.214, 5.723, 7.602], [1.565, 6.14, 10.686], [9.032, 1.13, 10.46], [0.145, 5.734, 11.329], [2.756, 3.814, 5.716], [6.211, 10.37, 6.321], [6.567, 2.154, 10.771], [10.495, 1.789, 7.955], [9.468, 9.701, 8.474], [2.093, 6.323, 6.311], [4.251, 1.66, 6.182], [4.922, 9.509, 10.054], [1.397, 1.963, 10.256], [7.439, 9.719, 10.052], [6.706, 8.83, 6.64], [8.045, 3.649, 6.336], [4.074, 9.399, 11.407], [9.57, 3.161, 16.167], [3.29, 5.213, 6.299], [5.77, 7.809, 16.009], [10.437, 2.504, 13.821], [6.553, 7.271, 10.462], [2.713, 1.698, 11.2], [5.64, 4.065, 9.47], [7.451, 0.456, 12.469], [9.849, 6.849, 12.226], [1.117, 7.121, 7.349], [7.891, 1.661, 11.501], [1.428, 1.684, 5.755], [7.371, 4.934, 5.508], [9.78, 4.975, 8.601], [1.178, 3.389, 13.25], [6.162, 5.963, 5.997], [6.855, 2.518, 6.36], [9.676, 9.382, 6.903], [8.59, 4.231, 7.776], [10.389, 1.69, 6.323], [6.278, 8.642, 9.728], [3.717, 4.89, 7.829], [0.492, 8.458, 6.658], [6.74, 9.672, 13.134], [9.507, 5.318, 10.182], [5.427, 2.464, 9.711], [9.444, 8.421, 12.517], [3.543, 9.06, 25.52], [0.177, 4.449, 19.683], [0.102, 0.314, 21.813], [10.28, 6.827, 15.684], [1.794, 2.659, 25.09], [1.795, 7.908, 25.087], [1.959, 7.518, 17.749], [7.046, 6.619, 25.456], [1.852, 0.434, 19.758], [3.543, 5.244, 23.989], [5.294, 7.907, 25.088], [10.2, 9.038, 13.794], [1.84, 8.726, 16.102], [5.094, 2.178, 19.323], [7.014, 5.31, 21.929], [0.048, 10.494, 23.989], [9.135, 8.312, 20.655], [1.574, 6.098, 19.434], [0.042, 3.81, 25.513], [5.293, 9.374, 23.7], [1.787, 1.768, 21.348], [5.44, 1.447, 21.316], [5.268, 6.17, 21.326], [0.076, 9.595, 19.98], [10.414, 8.936, 15.769], [7.907, 1.118, 17.223], [0.045, 6.62, 25.456], [3.546, 1.37, 25.462], [1.795, 4.123, 23.698], [7.266, 9.359, 20.227], [3.421, 9.451, 20.347], [8.797, 9.378, 23.696], [1.796, 1.397, 23.508], [8.798, 6.649, 23.502], [8.794, 2.657, 25.083], [0.045, 9.061, 25.514], [8.829, 1.627, 21.394], [7.042, 3.808, 25.509], [5.291, 1.395, 23.502], [7.046, 1.368, 25.453], [8.598, 6.443, 21.285], [1.975, 6.635, 21.363], [5.294, 6.646, 23.504], [7.102, 2.527, 21.188], [5.293, 2.658, 25.083], [8.794, 4.126, 23.695], [8.8, 1.398, 23.5], [0.044, 5.243, 23.988], [1.797, 6.645, 23.505], [7.045, 10.492, 23.987], [8.837, 0.265, 19.807], [3.544, 3.811, 25.516], [8.019, 5.739, 16.886], [7.043, 5.243, 23.988], [3.544, 10.493, 23.993], [0.134, 5.67, 21.701], [1.53, 8.53, 20.895], [4.676, 5.345, 14.207], [3.457, 5.359, 21.926], [3.421, 0.241, 21.909], [1.797, 9.372, 23.696], [8.796, 7.91, 25.084], [7.161, 0.073, 21.895], [3.544, 6.618, 25.46], [0.045, 1.369, 25.46], [5.292, 4.125, 23.694], [3.903, 7.675, 21.078], [7.045, 9.059, 25.513], [4.754, 5.027, 19.658], [0.277, 8.635, 18.186], [1.988, 3.374, 19.944], [10.032, 2.53, 18.717], [6.832, 5.746, 12.254], [2.438, 6.847, 13.784], [3.257, 8.769, 18.446], [9.51, 1.756, 17.217], [2.904, 6.151, 16.507], [6.733, 7.525, 20.821], [3.317, 3.289, 17.768], [7.804, 8.414, 12.868], [8.893, 5.259, 19.798], [3.749, 2.637, 21.318], [10.422, 2.88, 21.237], [5.528, 0.209, 16.741], [6.657, 10.068, 14.692], [2.952, 0.562, 16.959], [1.918, 4.143, 14.5], [0.122, 0.476, 16.541], [3.061, 5.635, 14.771], [8.426, 8.849, 16.188], [6.847, 8.937, 18.309], [4.805, 1.777, 14.594], [9.467, 5.298, 16.189], [6.185, 1.668, 15.599], [3.867, 3.467, 19.395], [6.673, 9.13, 16.527], [5.33, 10.194, 20.176], [6.016, 3.013, 16.601], [0.037, 4.962, 17.601], [8.836, 4.637, 14.379]]}, "structure_after_r2SCAN": {"cell_angstrom": [10.5, 10.5, 31.0], "elements": "O O O O O O O O O Si O O Si Si O Si Si Si O O O O O O O Si O O O O O Si O O O O O O O O O O Si Si Si O Si O O O Si O O O Si Si O O Si Si Si O Si O Si Si O O Si O Si Si O Hf O O Hf Hf Hf O O Hf Hf O O O O Hf O O O O Hf Hf Hf Hf Hf O O O O Hf Hf O O O Hf O Hf O O O Hf Hf O O Hf O O Hf O Hf O O O Hf Hf O O O O O O Hf O O O O O O O O O O Ba O O Mo O O O O O O O O O Ba O O Mo O O O Mo Mo Mo Mo O O O O", "tags": "0110111011010100010100100010011100100001110011011111110100010000010011112111221212211112112211111122211222221222112122222212122111112212221211111111111111111111111111111111", "positions_angstrom": [[2.528, 2.356, 8.023], [3.085, 8.095, 11.171], [9.824, 9.14, 11.126], [9.384, 2.866, 5.75], [2.324, 2.423, 12.541], [0.461, 4.338, 12.164], [7.749, 1.96, 14.637], [5.701, 1.542, 8.408], [3.978, 2.304, 10.414], [2.753, 6.994, 10.016], [9.777, 0.232, 6.019], [4.19, 6.268, 9.708], [1.121, 2.605, 8.797], [8.856, 2.883, 13.906], [4.651, 5.591, 5.48], [5.046, 5.304, 8.634], [5.757, 1.38, 6.795], [9.011, 9.994, 9.994], [10.267, 6.33, 7.835], [8.298, 2.912, 12.345], [6.161, 8.542, 8.137], [0.676, 4.146, 8.64], [5.234, 9.207, 12.616], [8.3, 8.687, 6.468], [2.06, 7.514, 8.62], [2.782, 2.344, 6.404], [3.116, 0.141, 11.575], [6.246, 7.569, 5.694], [6.214, 5.723, 7.602], [1.555, 6.106, 10.684], [9.003, 1.07, 10.47], [0.141, 5.661, 11.311], [2.756, 3.814, 5.716], [6.211, 10.37, 6.321], [6.528, 2.107, 10.768], [10.495, 1.789, 7.955], [9.468, 9.701, 8.474], [2.093, 6.323, 6.311], [4.251, 1.66, 6.182], [4.962, 9.445, 10.079], [1.392, 1.924, 10.239], [7.476, 9.595, 10.088], [6.706, 8.83, 6.64], [8.045, 3.649, 6.336], [4.094, 9.349, 11.414], [9.673, 2.83, 16.105], [3.29, 5.213, 6.299], [5.845, 7.534, 15.859], [10.391, 2.313, 13.693], [6.541, 7.152, 10.409], [2.715, 1.656, 11.174], [5.638, 4.055, 9.461], [7.406, 0.384, 12.45], [9.847, 6.751, 12.222], [1.117, 7.121, 7.349], [7.843, 1.592, 11.492], [1.428, 1.684, 5.755], [7.371, 4.934, 5.508], [9.78, 4.975, 8.601], [1.107, 3.261, 13.182], [6.162, 5.963, 5.997], [6.855, 2.518, 6.36], [9.676, 9.382, 6.903], [8.59, 4.231, 7.776], [10.389, 1.69, 6.323], [6.298, 8.555, 9.729], [3.717, 4.89, 7.829], [0.492, 8.458, 6.658], [6.766, 9.571, 13.122], [9.489, 5.286, 10.172], [5.411, 2.461, 9.703], [9.476, 8.328, 12.499], [3.631, 8.452, 25.487], [0.276, 3.945, 19.684], [0.172, -0.269, 21.789], [10.414, 6.493, 15.721], [1.882, 2.051, 25.056], [1.883, 7.3, 25.054], [1.998, 7.036, 17.717], [7.134, 6.011, 25.423], [1.925, -0.111, 19.74], [3.631, 4.636, 23.956], [5.382, 7.299, 25.055], [10.264, 8.857, 13.791], [1.927, 8.33, 16.107], [5.117, 1.581, 19.295], [7.104, 4.737, 21.895], [0.136, 9.886, 23.956], [9.216, 7.755, 20.616], [1.682, 5.582, 19.41], [0.13, 3.202, 25.48], [5.381, 8.766, 23.667], [1.859, 1.203, 21.33], [5.501, 0.852, 21.282], [5.364, 5.591, 21.288], [0.148, 9.06, 19.972], [10.523, 8.582, 15.747], [8.027, 0.74, 17.107], [0.133, 6.012, 25.423], [3.634, 0.762, 25.429], [1.883, 3.515, 23.665], [7.351, 8.786, 20.18], [3.496, 8.87, 20.325], [8.885, 8.77, 23.663], [1.885, 0.789, 23.475], [8.886, 6.041, 23.468], [8.882, 2.049, 25.049], [0.133, 8.454, 25.48], [8.891, 1.049, 21.374], [7.13, 3.2, 25.476], [5.379, 0.787, 23.469], [7.134, 0.76, 25.42], [8.674, 5.885, 21.254], [2.08, 6.085, 21.344], [5.382, 6.038, 23.471], [7.157, 1.937, 21.177], [5.381, 2.05, 25.05], [8.882, 3.519, 23.661], [8.888, 0.79, 23.467], [0.132, 4.635, 23.954], [1.885, 6.037, 23.471], [7.133, 9.884, 23.954], [8.914, -0.279, 19.767], [3.632, 3.203, 25.482], [8.164, 5.425, 16.962], [7.132, 4.636, 23.954], [3.632, 9.885, 23.96], [0.23, 5.089, 21.655], [1.609, 7.975, 20.877], [4.642, 5.019, 14.012], [3.551, 4.785, 21.891], [3.515, -0.34, 21.879], [1.885, 8.764, 23.663], [8.884, 7.302, 25.051], [7.246, -0.524, 21.857], [3.632, 6.01, 25.426], [0.133, 0.761, 25.426], [5.38, 3.517, 23.66], [3.988, 7.101, 21.052], [7.133, 8.452, 25.48], [4.885, 4.446, 19.632], [0.334, 8.165, 18.143], [2.061, 2.842, 19.967], [10.116, 2.084, 18.664], [6.842, 5.638, 12.276], [2.513, 6.713, 13.786], [3.325, 8.23, 18.421], [9.625, 1.394, 17.126], [3.036, 5.786, 16.436], [6.823, 6.95, 20.765], [3.357, 2.777, 17.785], [7.832, 8.33, 12.805], [8.977, 4.722, 19.758], [3.824, 2.07, 21.308], [10.483, 2.292, 21.203], [5.64, -0.133, 16.777], [6.767, 9.885, 14.692], [3.057, 0.068, 16.974], [1.771, 4.043, 14.449], [0.237, 0.108, 16.488], [3.079, 5.396, 14.673], [8.507, 8.511, 16.098], [6.928, 8.462, 18.235], [4.81, 1.517, 14.743], [9.586, 4.967, 16.225], [6.238, 1.39, 15.678], [3.937, 2.916, 19.404], [6.769, 8.8, 16.478], [5.408, 9.6, 20.148], [6.114, 2.686, 16.747], [0.164, 4.546, 17.601], [8.876, 4.436, 14.418]]}, "run_times": ["melt and quench of 2 cells with the learned potential PET-MAD, 64 runs (172 atoms): 2,215 to 5,011 s each on 4 vCPUs (AMD EPYC, Intel Xeon).", "r²SCAN relaxation, 128 runs (172 atoms): 112 to 2,247 s each on 16 vCPUs (AMD EPYC, Intel Xeon).", "HSE06 single point, 4 runs (172 atoms): 556 to 752 s each on 16 vCPUs (AMD EPYC, Intel Xeon)."]}